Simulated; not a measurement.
{"material": "TiNi on β-Ga₂O₃(100)", "family": "contacts to zinc oxide and gallium oxide", "design": {"semiconductor": "beta-Ga2O3", "face": "(100)", "contact": "TiNi"}, "name": "TiNi on β-Ga₂O₃(100)", "semiconductor": "beta-Ga2O3", "semiconductor_face": "(100)", "contact": "TiNi", "contact_structure": "relaxed from COD 9010010", "contact_space_group": "P2_1/m", "spin": "none, so any magnetic order is left out", "terminating_element": null, "segregated_element": null, "method": "Periodic cells of alternating semiconductor and contact, each with two interfaces and its own orientation of the contact, which takes the strain. The learned potential PET-MAD chose each cell's endings and arrangement. The DFT code then relaxed all but the semiconductor's middle in r²SCAN (PAW, 480 eV). A barrier joins r²SCAN's Fermi level to the bulk's HSE06 band edges through the electrostatic potential in that middle. It and the interface energy are means of the cell's two interfaces. The interface energy is against the bulk semiconductor and the strained contact, whose strain energy is the learned potential's, at the chemical potentials given, which are in the middle of any range that is left free, and against the pure element for any added atoms. That with no reservoir has each cell at the potentials that favour it least, of those that the two crystals allow. A relaxation has settled once its forces are under 0.12 eV/Å and the next step promises under 0.03 eV, or once they are under 0.35 eV/Å and two steps have gained under 0.03 eV.", "check_against_measurements": {"summary": "This method failed its comparison with measurements on such contacts. Against published electron barriers of 28 contacts on ZnO and β-Ga₂O₃, it was 0.57 eV off (root mean square), and 0.28 eV too low on average. The difference between two contacts was 0.75 eV off, which is worse than the 0.25 eV of predicting none, as it makes barriers vary with the metal far more than measured ones do. Compounds and interface energies are unchecked. That comparison came before the search was made to favour stoichiometric faces, and a rerun of most of its cases was still worse than predicting none. The calculated gaps of ZnO and β-Ga₂O₃ are only 2.50 and 4.19 eV, against a measured 3.35 (as quoted in Allen's thesis, University of Canterbury, 2008) and 4.88 (as quoted by Mock et al., Physical Review B 96, 245205, 2017), so hole barriers are probably too low. So these values are this method's, and aren't known to be a real contact's.", "properties": {}}, "notes": ["every interface is clean and at 0 K; the search lets the outer 3 to 4 Å of each crystal mix, which for a reactive metal can take up most or all of the contact, as that may be only 11 Å thick", "the search is short and can miss the lowest arrangement, and the barriers have no image lowering or band bending", "the k-mesh is shifted to leave out the zone's centre, so states at a band's very edge aren't sampled; a negative barrier means that the Fermi level lies in the band, and its size is rough", "in choosing the cells, any more or less O than a stoichiometric face has was priced at whichever end of the semiconductor's range of chemical potentials favours it least"], "caution": "Some of these results are doubtful; see the notes after them.", "electron_barrier_eV": -0.0, "hole_barrier_eV": 4.19, "hse06_band_gap_eV": 4.19, "interface_energy_J_per_m2": -3.02, "interface_energy_with_no_reservoir_J_per_m2": -1.12, "values_are": "means over the cells", "cells_without_a_result": 0, "barrier_standard_error_eV": 0.16, "barrier_standard_error_is": "from the 0.27 eV by which such a contact's cells usually scatter", "chemical_potentials_against_the_elements_eV": {"Ga": -2.61, "O": -1.74, "Ti": -0.41, "Ni": -0.41}, "cells": [{"contact_face": "(011)", "contact_strains_percent": [4.0, -5.0], "area_angstrom2": 52.9, "formula": "Ga53Ni23O85Ti30", "electron_barrier_eV": 0.02, "hole_barrier_eV": 4.16, "interface_energy_J_per_m2": -3.11, "rough_electron_barriers_at_the_semiconductors_upper_and_lower_faces_from_the_field_in_its_middle_eV": [0.3, -0.26], "k_mesh": [4, 4, 1], "largest_force_eV_per_angstrom": 0.058, "relaxation_settled": true, "thickest_mixed_layer_angstrom": 4.0, "contact_atoms": 53, "contact_atoms_over_3.6_angstrom_from_the_semiconductors": 12, "structure_from_the_learned_potential": {"lattice_angstrom": [[-3.038, 5.808, 0.0], [-6.077, -5.808, 0.0], [-0.047, 0.858, 40.84]], "species": ["Ti", "Ti", "Ti", "Ni", "Ni", "Ga", "Ni", "Ni", "Ga", "Ni", "Ni", "Ti", "Ti", "Ti", "Ti", "Ti", "Ti", "O", "O", "O", "O", "O", "O", "O", "O", "O", "O", "O", "O", "Ga", "Ga", "Ga", "Ga", "Ga", "Ga", "O", "O", "O", "O", "O", "O", "Ga", "Ga", "Ga", "Ga", "Ga", "Ga", "O", "O", "O", "O", "O", "O", "O", "O", "O", "O", "O", "O", "Ga", "Ga", "Ga", "Ga", "Ga", "Ga", "O", "O", "O", "O", "O", "O", "Ga", "Ga", "Ga", "Ga", "Ga", "Ga", "O", "O", "O", "O", "O", "O", "O", "O", "O", "O", "O", "O", "Ga", "Ga", "Ga", "Ga", "Ga", "Ga", "O", "O", "O", "O", "O", "O", "Ga", "Ga", "Ga", "Ga", "Ga", "Ga", "O", "O", "O", "O", "O", "O", "O", "O", "O", "O", "O", "O", "Ga", "Ga", "Ga", "Ga", "Ga", "Ga", "O", "O", "O", "O", "O", "O", "Ga", "Ga", "Ga", "Ga", "Ga", "Ga", "O", "O", "O", "O", "O", "O", "O", "O", "O", "Ga", "O", "Ti", "O", "Ti", "O", "Ti", "Ti", "Ti", "Ga", "Ti", "Ni", "Ni", "Ni", "Ga", "Ni", "Ni", "O", "Ti", "Ti", "Ti", "Ti", "Ti", "Ti", "Ni", "Ni", "Ni", "Ni", "Ni", "Ni", "Ti", "Ti", "Ti", "Ti", "Ti", "Ti", "Ni", "Ni", "Ni", "Ni", "Ni", "Ni", "Ti", "Ti", "Ti"], "cartesian_positions_angstrom": [[-3.358, 4.372, -17.448], [-7.507, 1.02, -16.821], [-5.165, 2.157, -16.569], [-4.124, -2.172, -15.872], [-1.793, -1.528, -15.568], [-6.767, -5.113, -15.613], [-5.758, -0.135, -15.165], [-7.949, -0.971, -15.527], [-2.792, 2.651, -15.38], [-3.309, 0.308, -15.229], [-6.322, -2.81, -14.875], [-7.602, 1.407, -13.436], [-1.491, -1.332, -13.226], [-4.581, 1.463, -13.278], [-4.494, -1.398, -13.292], [-1.532, 1.404, -13.117], [-7.581, -1.306, -13.131], [-3.059, 0.035, -12.985], [-6.052, 0.047, -13.001], [-6.07, -5.756, -12.885], [-3.038, -2.893, -12.876], [-6.051, -2.866, -12.827], [-3.051, 2.961, -12.787], [-4.561, 1.596, -11.082], [-4.551, -4.202, -11.084], [-4.549, -1.554, -11.067], [-1.522, 1.611, -11.028], [-4.582, 4.252, -11.036], [-7.576, -1.555, -11.012], [-3.051, -2.904, -10.857], [-3.059, 2.931, -10.806], [-6.044, -2.888, -10.813], [-4.556, 0.022, -10.056], [-1.522, 0.017, -10.02], [-7.59, 0.052, -10.04], [-6.071, -5.754, -9.031], [-3.047, 0.063, -9.03], [-6.068, 0.054, -9.034], [-3.041, -2.907, -8.954], [-3.042, 2.905, -8.929], [-6.07, -2.909, -8.931], [-4.568, 2.926, -7.865], [-7.593, -2.88, -7.859], [-4.548, -2.88, -7.86], [-3.041, -0.051, -7.047], [-3.037, 5.754, -7.046], [-6.074, -0.054, -7.049], [-1.521, -1.258, -7.047], [-7.593, -1.259, -7.038], [-4.555, -1.261, -7.032], [-1.518, 1.342, -6.918], [-7.592, 1.34, -6.92], [-4.559, 1.343, -6.918], [-6.077, -5.659, -5.088], [-6.076, 0.15, -5.086], [-3.037, 0.15, -5.087], [-6.076, -3.038, -4.931], [-6.076, 2.77, -4.931], [-3.038, 2.77, -4.931], [-4.557, -4.247, -4.864], [-4.557, 1.561, -4.864], [-1.519, 1.561, -4.864], [-3.038, 4.38, -4.054], [-6.076, -1.428, -4.054], [-3.038, -1.428, -4.054], [-7.596, -1.385, -3.02], [-4.557, -1.385, -3.02], [-1.519, -1.385, -3.02], [-7.596, 1.426, -2.931], [-4.557, 1.426, -2.931], [-1.519, 1.426, -2.931], [-6.076, 1.469, -1.897], [-3.038, 1.469, -1.897], [-6.076, -4.339, -1.897], [-7.596, -1.52, -1.087], [-4.557, -1.52, -1.087], [-4.557, 4.288, -1.087], [-6.076, -2.729, -1.02], [-3.038, -2.729, -1.02], [-3.038, 3.079, -1.02], [-6.076, -0.118, -0.913], [-3.038, -0.118, -0.913], [-3.038, 5.69, -0.913], [-7.596, -1.303, 0.913], [-4.557, -1.303, 0.913], [-1.519, -1.303, 0.913], [-7.596, 1.308, 1.02], [-4.557, 1.308, 1.02], [-1.519, 1.308, 1.02], [-6.076, 0.099, 1.087], [-3.038, 0.099, 1.087], [-6.076, -5.709, 1.087], [-7.596, -2.89, 1.897], [-4.557, -2.89, 1.897], [-4.557, 2.918, 1.897], [-6.076, -2.847, 2.931], [-3.038, -2.847, 2.931], [-3.038, 2.961, 2.931], [-6.076, -0.036, 3.02], [-3.038, -0.036, 3.02], [-3.038, 5.772, 3.02], [-4.557, 0.006, 4.054], [-1.519, 0.006, 4.054], [-7.596, 0.006, 4.054], [-6.076, -2.982, 4.864], [-6.076, 2.826, 4.864], [-3.038, 2.826, 4.864], [-4.557, -4.192, 4.931], [-4.557, 1.616, 4.931], [-1.519, 1.616, 4.931], [-4.558, -1.572, 5.072], [-4.559, 4.237, 5.074], [-7.593, -1.575, 5.072], [-3.039, 3.048, 6.894], [-3.046, -2.766, 6.903], [-6.066, -2.765, 6.909], [-6.081, -0.162, 7.006], [-3.044, -0.165, 7.01], [-3.027, 5.661, 7.006], [-1.514, -1.353, 7.038], [-4.562, -1.368, 7.044], [-7.598, -1.367, 7.045], [-6.091, 1.453, 7.841], [-3.037, 1.46, 7.831], [-6.055, -4.347, 7.865], [-1.516, 1.467, 8.886], [-4.571, 1.46, 8.892], [-7.576, 1.494, 8.962], [-4.544, 4.327, 8.994], [-7.606, -1.443, 9.015], [-4.562, -1.484, 9.029], [-3.02, -1.439, 10.001], [-6.092, -1.464, 10.042], [-3.042, 4.36, 10.053], [-4.483, 1.375, 10.762], [-1.549, 1.515, 10.781], [-4.601, -4.321, 10.87], [-3.065, 2.756, 10.96], [-3.006, 0.119, 10.975], [-6.099, -3.049, 10.994], [-6.124, 0.109, 11.076], [-6.107, -5.674, 11.078], [-5.98, 2.836, 11.126], [-4.571, 1.298, 12.732], [-7.592, 1.428, 12.86], [-1.618, 1.363, 12.781], [-5.391, 2.965, 12.992], [-4.489, -1.189, 13.162], [-6.116, -0.095, 13.305], [-7.786, -1.146, 13.194], [-6.131, -5.566, 13.319], [-1.619, -1.131, 13.343], [-3.115, 0.248, 13.533], [-4.714, -2.814, 14.121], [-7.493, -2.894, 13.823], [-5.524, 1.713, 15.325], [-4.664, 4.25, 15.372], [-8.213, -1.038, 15.356], [-1.154, 0.717, 15.825], [-4.941, -4.521, 15.816], [-6.504, -2.558, 16.249], [-3.828, -0.018, 16.033], [-2.937, 2.311, 15.571], [-1.781, -1.931, 17.333], [-6.301, 0.0, 17.146], [-4.275, 1.997, 17.695], [-2.644, 4.273, 17.574], [-2.197, -0.154, 18.069], [-3.862, -2.462, 17.303], [-5.852, -4.466, 18.024], [-1.967, 2.106, 18.942], [-4.422, -0.38, 18.677], [-6.248, -2.06, 18.705], [-3.722, 3.75, 19.662], [-6.085, 1.531, 19.247], [-7.892, -0.249, 19.513], [-0.98, 0.205, 20.724], [-2.972, -1.835, 20.415], [-5.086, -3.585, 20.557], [-3.729, 1.286, 20.538], [-5.749, -0.569, 20.735], [-7.879, -2.337, 21.019], [-4.07, 3.33, 22.064], [-5.989, 1.891, 21.856], [-7.672, 0.112, 22.071], [-2.742, -0.636, 22.609], [-4.608, -2.053, 22.462], [-6.427, -3.911, 22.583], [-2.599, 1.684, 23.246], [-4.978, 0.35, 23.446], [-6.724, -1.715, 23.686]]}, "structure_relaxed_in_r2scan": {"lattice_angstrom": [[-3.038, 5.808, 0.0], [-6.077, -5.808, 0.0], [-0.345, 1.274, 40.75]], "species": ["Ti", "Ti", "Ti", "Ni", "Ni", "Ga", "Ni", "Ni", "Ga", "Ni", "Ni", "Ti", "Ti", "Ti", "Ti", "Ti", "Ti", "O", "O", "O", "O", "O", "O", "O", "O", "O", "O", "O", "O", "Ga", "Ga", "Ga", "Ga", "Ga", "Ga", "O", "O", "O", "O", "O", "O", "Ga", "Ga", "Ga", "Ga", "Ga", "Ga", "O", "O", "O", "O", "O", "O", "O", "O", "O", "O", "O", "O", "Ga", "Ga", "Ga", "Ga", "Ga", "Ga", "O", "O", "O", "O", "O", "O", "Ga", "Ga", "Ga", "Ga", "Ga", "Ga", "O", "O", "O", "O", "O", "O", "O", "O", "O", "O", "O", "O", "Ga", "Ga", "Ga", "Ga", "Ga", "Ga", "O", "O", "O", "O", "O", "O", "Ga", "Ga", "Ga", "Ga", "Ga", "Ga", "O", "O", "O", "O", "O", "O", "O", "O", "O", "O", "O", "O", "Ga", "Ga", "Ga", "Ga", "Ga", "Ga", "O", "O", "O", "O", "O", "O", "Ga", "Ga", "Ga", "Ga", "Ga", "Ga", "O", "O", "O", "O", "O", "O", "O", "O", "O", "Ga", "O", "Ti", "O", "Ti", "O", "Ti", "Ti", "Ti", "Ga", "Ti", "Ni", "Ni", "Ni", "Ga", "Ni", "Ni", "O", "Ti", "Ti", "Ti", "Ti", "Ti", "Ti", "Ni", "Ni", "Ni", "Ni", "Ni", "Ni", "Ti", "Ti", "Ti", "Ti", "Ti", "Ti", "Ni", "Ni", "Ni", "Ni", "Ni", "Ni", "Ti", "Ti", "Ti"], "cartesian_positions_angstrom": [[-3.317, 4.082, -17.298], [-7.359, 0.566, -16.794], [-4.918, 1.808, -16.577], [-3.981, -3.259, -15.468], [-2.191, -1.7, -15.766], [-6.739, -5.526, -15.521], [-5.885, 0.268, -14.853], [-7.581, -1.344, -15.582], [-2.66, 2.409, -15.37], [-3.411, 0.215, -14.955], [-6.3, -3.194, -14.824], [-7.62, 1.435, -13.263], [-1.53, -1.319, -13.354], [-4.588, 1.58, -13.235], [-4.577, -1.44, -13.332], [-1.522, 1.358, -13.109], [-7.598, -1.309, -13.198], [-3.092, 0.03, -12.973], [-6.052, 0.054, -12.888], [-6.049, -5.794, -12.764], [-3.048, -2.826, -12.756], [-6.093, -2.851, -12.76], [-3.059, 3.0, -12.761], [-4.558, 1.643, -11.018], [-4.556, -4.155, -11.0], [-4.573, -1.524, -10.996], [-1.541, 1.64, -10.979], [-4.585, 4.286, -10.965], [-7.579, -1.542, -10.938], [-3.049, -2.824, -10.811], [-3.061, 2.995, -10.805], [-6.072, -2.843, -10.784], [-4.568, 0.065, -10.042], [-1.528, 0.055, -10.004], [-7.601, 0.073, -10.025], [-6.079, -5.727, -8.982], [-3.058, 0.078, -8.984], [-6.078, 0.081, -8.989], [-3.046, -2.882, -8.89], [-3.047, 2.927, -8.888], [-6.077, -2.889, -8.876], [-4.566, 2.942, -7.843], [-7.604, -2.865, -7.842], [-4.557, -2.865, -7.833], [-3.046, -0.049, -7.043], [-3.042, 5.757, -7.04], [-6.08, -0.05, -7.045], [-1.526, -1.254, -6.981], [-7.6, -1.256, -6.977], [-4.562, -1.256, -6.969], [-1.525, 1.352, -6.878], [-7.597, 1.35, -6.873], [-4.562, 1.353, -6.875], [-6.08, -5.649, -5.048], [-6.079, 0.16, -5.047], [-3.039, 0.16, -5.047], [-6.076, -3.038, -4.931], [-6.076, 2.77, -4.931], [-3.038, 2.77, -4.931], [-4.557, -4.247, -4.864], [-4.557, 1.561, -4.864], [-1.519, 1.561, -4.864], [-3.038, 4.38, -4.054], [-6.076, -1.428, -4.054], [-3.038, -1.428, -4.054], [-7.596, -1.385, -3.02], [-4.557, -1.385, -3.02], [-1.519, -1.385, -3.02], [-7.596, 1.426, -2.931], [-4.557, 1.426, -2.931], [-1.519, 1.426, -2.931], [-6.076, 1.469, -1.897], [-3.038, 1.469, -1.897], [-6.076, -4.339, -1.897], [-7.596, -1.52, -1.087], [-4.557, -1.52, -1.087], [-4.557, 4.288, -1.087], [-6.076, -2.729, -1.02], [-3.038, -2.729, -1.02], [-3.038, 3.079, -1.02], [-6.076, -0.118, -0.913], [-3.038, -0.118, -0.913], [-3.038, 5.69, -0.913], [-7.596, -1.303, 0.913], [-4.557, -1.303, 0.913], [-1.519, -1.303, 0.913], [-7.596, 1.308, 1.02], [-4.557, 1.308, 1.02], [-1.519, 1.308, 1.02], [-6.076, 0.099, 1.087], [-3.038, 0.099, 1.087], [-6.076, -5.709, 1.087], [-7.596, -2.89, 1.897], [-4.557, -2.89, 1.897], [-4.557, 2.918, 1.897], [-6.076, -2.847, 2.931], [-3.038, -2.847, 2.931], [-3.038, 2.961, 2.931], [-6.076, -0.036, 3.02], [-3.038, -0.036, 3.02], [-3.038, 5.772, 3.02], [-4.557, 0.006, 4.054], [-1.519, 0.006, 4.054], [-7.596, 0.006, 4.054], [-6.076, -2.982, 4.864], [-6.076, 2.826, 4.864], [-3.038, 2.826, 4.864], [-4.557, -4.192, 4.931], [-4.557, 1.616, 4.931], [-1.519, 1.616, 4.931], [-4.561, -1.584, 5.03], [-4.561, 4.227, 5.035], [-7.598, -1.586, 5.032], [-3.046, 3.043, 6.86], [-3.053, -2.772, 6.862], [-6.073, -2.769, 6.868], [-6.089, -0.158, 6.939], [-3.055, -0.157, 6.949], [-3.033, 5.664, 6.946], [-1.522, -1.348, 7.028], [-4.569, -1.365, 7.035], [-7.604, -1.365, 7.039], [-6.104, 1.441, 7.829], [-3.054, 1.451, 7.834], [-6.06, -4.356, 7.856], [-1.522, 1.457, 8.84], [-4.59, 1.44, 8.861], [-7.585, 1.467, 8.925], [-4.56, 4.313, 8.941], [-7.612, -1.44, 8.968], [-4.578, -1.497, 8.973], [-3.037, -1.471, 9.969], [-6.102, -1.479, 10.02], [-3.057, 4.35, 10.016], [-4.492, 1.358, 10.77], [-1.567, 1.484, 10.77], [-4.613, -4.349, 10.88], [-3.071, 2.733, 10.86], [-3.021, 0.111, 10.863], [-6.108, -3.082, 10.904], [-6.127, 0.085, 11.041], [-6.128, -5.695, 11.018], [-6.016, 2.804, 11.059], [-4.562, 1.315, 12.71], [-7.634, 1.388, 12.838], [-1.652, 1.363, 12.729], [-5.52, 2.934, 12.987], [-4.458, -1.203, 13.195], [-6.116, -0.152, 13.325], [-7.805, -1.177, 13.251], [-6.161, -5.58, 13.308], [-1.68, -1.153, 13.338], [-3.152, 0.24, 13.622], [-4.762, -2.824, 14.23], [-7.504, -2.959, 13.866], [-5.569, 1.724, 15.348], [-4.593, 4.256, 15.349], [-8.115, -1.004, 15.275], [-0.93, 0.774, 15.609], [-4.798, -4.54, 16.031], [-6.588, -2.635, 16.434], [-3.878, 0.068, 15.994], [-2.794, 2.356, 15.807], [-1.814, -1.718, 17.342], [-6.18, -0.093, 17.218], [-4.384, 2.19, 17.696], [-2.73, 4.528, 17.51], [-2.186, 0.171, 17.801], [-3.843, -2.282, 17.198], [-5.623, -4.35, 18.22], [-1.887, 2.376, 18.656], [-4.312, -0.226, 18.742], [-5.984, -2.007, 18.931], [-3.6, 3.938, 19.615], [-6.024, 1.549, 19.365], [-7.718, -0.21, 19.632], [-1.011, 0.314, 20.584], [-2.92, -1.866, 20.19], [-4.905, -3.613, 20.824], [-3.708, 1.524, 20.389], [-5.568, -0.471, 21.012], [-7.778, -2.359, 20.901], [-4.063, 3.595, 21.937], [-5.774, 1.842, 22.008], [-7.682, 0.054, 22.192], [-2.906, -0.521, 22.352], [-4.568, -2.058, 22.631], [-6.596, -3.986, 22.526], [-2.907, 1.655, 23.178], [-5.133, 0.098, 24.142], [-6.953, -1.88, 23.618]]}}, {"contact_face": "(011)", "contact_strains_percent": [4.1, -5.0], "area_angstrom2": 52.9, "formula": "Ga51Ni24O84Ti32", "electron_barrier_eV": -0.04, "hole_barrier_eV": 4.22, "interface_energy_J_per_m2": -3.54, "rough_electron_barriers_at_the_semiconductors_upper_and_lower_faces_from_the_field_in_its_middle_eV": [0.12, -0.2], "k_mesh": [4, 4, 1], "largest_force_eV_per_angstrom": 0.085, "relaxation_settled": true, "thickest_mixed_layer_angstrom": 2.9, "contact_atoms": 56, "contact_atoms_over_3.6_angstrom_from_the_semiconductors": 26, "structure_from_the_learned_potential": {"lattice_angstrom": [[3.038, 5.808, 0.0], [-6.077, 5.808, 0.0], [2.754, -2.314, 41.14]], "species": ["Ti", "Ti", "Ti", "Ni", "Ni", "Ni", "Ni", "Ni", "Ni", "Ti", "Ti", "Ti", "O", "Ti", "Ti", "Ti", "O", "O", "O", "O", "O", "O", "O", "O", "O", "O", "O", "Ga", "Ga", "Ga", "Ga", "Ga", "Ga", "O", "O", "O", "O", "O", "O", "Ga", "Ga", "Ga", "Ga", "Ga", "Ga", "O", "O", "O", "O", "O", "O", "O", "O", "O", "O", "O", "O", "Ga", "Ga", "Ga", "Ga", "Ga", "Ga", "O", "O", "O", "O", "O", "O", "Ga", "Ga", "Ga", "Ga", "Ga", "Ga", "O", "O", "O", "O", "O", "O", "O", "O", "O", "O", "O", "O", "Ga", "Ga", "Ga", "Ga", "Ga", "Ga", "O", "O", "O", "O", "O", "O", "Ga", "Ga", "Ga", "Ga", "Ga", "Ga", "O", "O", "O", "O", "O", "O", "O", "O", "O", "O", "O", "O", "Ga", "Ga", "Ga", "Ga", "Ga", "Ga", "O", "O", "O", "O", "O", "O", "Ga", "Ga", "Ga", "Ga", "Ga", "Ga", "O", "O", "O", "O", "O", "O", "O", "Ti", "O", "O", "O", "O", "Ti", "Ti", "Ti", "Ga", "O", "Ti", "Ti", "Ti", "Ti", "Ga", "Ga", "Ni", "Ni", "Ni", "Ni", "Ni", "Ni", "Ti", "Ti", "Ti", "Ti", "Ti", "Ti", "Ni", "Ni", "Ni", "Ni", "Ni", "Ni", "Ti", "Ti", "Ti", "Ti", "Ti", "Ti", "Ni", "Ni", "Ni", "Ni", "Ni", "Ni", "Ti", "Ti", "Ti"], "cartesian_positions_angstrom": [[-3.649, 9.655, -16.416], [-1.765, 7.348, -16.539], [0.177, 5.556, -15.642], [-1.318, 9.537, -15.464], [2.806, 6.043, -15.123], [0.662, 7.866, -15.421], [-4.179, 7.595, -15.558], [-2.812, 5.706, -14.983], [-0.084, 3.034, -14.853], [-1.487, 7.328, -13.435], [1.544, 4.373, -13.291], [-1.54, 4.395, -13.272], [-0.013, 5.793, -13.224], [1.476, 7.237, -13.216], [-4.541, 7.227, -13.219], [-4.566, 4.431, -13.226], [-3.027, 5.85, -12.987], [-0.006, 0.024, -13.107], [-3.032, 2.952, -12.786], [0.006, 2.92, -12.807], [-3.036, 8.74, -12.832], [-1.505, 7.404, -11.103], [-1.5, 4.262, -11.061], [1.516, 4.269, -11.078], [-1.522, 1.589, -11.054], [-4.567, 7.411, -11.047], [-1.53, 10.069, -11.032], [-3.049, 2.92, -10.825], [-3.026, 8.717, -10.844], [-0.0, 2.942, -10.804], [-1.516, 5.849, -10.065], [1.52, 5.825, -10.03], [-4.555, 5.836, -10.02], [-0.004, 5.857, -9.032], [-3.025, 5.863, -9.034], [-0.002, 0.056, -9.021], [-3.037, 2.904, -8.94], [-3.039, 8.71, -8.95], [0.0, 2.906, -8.927], [-1.522, 8.734, -7.867], [1.526, 2.927, -7.858], [-1.523, 2.929, -7.854], [-0.001, 5.754, -7.049], [-3.035, 5.754, -7.048], [-3.038, 11.562, -7.043], [-4.556, 4.548, -7.044], [1.521, 4.547, -7.034], [-1.519, 4.546, -7.026], [-4.554, 7.149, -6.918], [-1.519, 7.151, -6.92], [1.519, 7.149, -6.917], [-3.038, 5.958, -5.086], [0.002, 0.15, -5.086], [-0.0, 5.958, -5.087], [-3.038, 8.578, -4.931], [0.0, 2.77, -4.931], [0.0, 8.578, -4.931], [-1.519, 7.369, -4.864], [-4.557, 7.369, -4.864], [-1.519, 1.561, -4.864], [-3.038, 4.38, -4.054], [-3.038, 10.188, -4.054], [0.0, 4.38, -4.054], [-1.519, 4.423, -3.02], [-4.557, 4.423, -3.02], [1.519, 4.423, -3.02], [-1.519, 7.234, -2.931], [-4.557, 7.234, -2.931], [1.519, 7.234, -2.931], [0.0, 7.276, -1.897], [-3.038, 7.276, -1.897], [0.0, 1.469, -1.897], [-1.519, 4.288, -1.087], [-1.519, 10.096, -1.087], [1.519, 4.288, -1.087], [0.0, 3.079, -1.02], [-3.038, 3.079, -1.02], [-3.038, 8.886, -1.02], [0.0, 5.69, -0.913], [-3.038, 5.69, -0.913], [-3.038, 11.498, -0.913], [-1.519, 4.504, 0.913], [-4.557, 4.504, 0.913], [1.519, 4.504, 0.913], [-1.519, 7.116, 1.02], [-4.557, 7.116, 1.02], [1.519, 7.116, 1.02], [0.0, 5.907, 1.087], [-3.038, 5.907, 1.087], [0.0, 0.099, 1.087], [-1.519, 2.918, 1.897], [-1.519, 8.726, 1.897], [1.519, 2.918, 1.897], [0.0, 2.961, 2.931], [-3.038, 2.961, 2.931], [-3.038, 8.769, 2.931], [0.0, 5.772, 3.02], [-3.038, 5.772, 3.02], [-3.038, 11.58, 3.02], [1.519, 5.814, 4.054], [-1.519, 5.814, 4.054], [-4.557, 5.814, 4.054], [0.0, 2.826, 4.864], [0.0, 8.634, 4.864], [-3.038, 8.634, 4.864], [-4.557, 7.424, 4.931], [-1.519, 1.616, 4.931], [-1.519, 7.424, 4.931], [1.52, 4.236, 5.082], [-1.527, 4.236, 5.084], [-1.511, 10.042, 5.079], [0.002, 3.056, 6.905], [-3.033, 8.847, 6.912], [-3.045, 3.043, 6.938], [-3.041, 11.451, 7.001], [-0.003, 5.653, 7.029], [-3.034, 5.637, 7.058], [-4.565, 4.438, 7.036], [-1.513, 4.442, 7.044], [1.518, 4.445, 7.05], [-0.003, 1.459, 7.818], [-3.015, 7.268, 7.866], [-0.018, 7.261, 7.883], [-4.561, 7.295, 8.884], [1.531, 7.265, 8.898], [-1.528, 7.278, 8.992], [-1.568, 10.127, 9.019], [-1.482, 4.362, 9.034], [1.529, 4.34, 9.048], [-3.048, 4.326, 9.954], [-3.048, 10.198, 10.081], [0.02, 4.369, 10.085], [-4.587, 7.323, 10.756], [-1.51, 1.554, 10.787], [-1.468, 7.345, 10.911], [-3.152, 5.926, 10.954], [0.028, 8.572, 10.955], [0.008, 2.741, 10.994], [0.019, 0.194, 11.075], [0.108, 5.961, 11.093], [-3.091, 8.592, 11.12], [-1.608, 6.97, 12.807], [-2.957, 5.496, 12.918], [1.605, 4.52, 13.017], [-1.7, 10.13, 13.09], [-1.477, 1.484, 13.176], [-4.431, 7.172, 13.187], [0.026, 0.114, 13.224], [0.069, 5.803, 13.242], [-3.3, 8.89, 13.266], [-1.406, 3.536, 13.435], [-3.082, 5.621, 14.792], [-1.094, 9.662, 15.043], [-1.783, 1.83, 15.378], [-4.327, 6.936, 15.355], [-1.505, 5.036, 15.695], [2.685, 5.303, 15.712], [0.604, 3.378, 15.911], [-3.068, 8.802, 16.313], [-1.083, 7.399, 16.54], [0.575, 5.631, 16.756], [-2.578, 3.432, 17.23], [-0.42, 1.422, 17.266], [-4.564, 5.164, 17.244], [-2.303, 5.772, 18.322], [-4.352, 7.568, 18.302], [-0.408, 3.71, 18.471], [-1.674, 8.822, 18.521], [2.396, 4.954, 18.496], [0.434, 7.073, 18.701], [-2.544, 3.565, 19.771], [-4.473, 5.408, 19.705], [-0.367, 1.422, 19.747], [-2.722, 7.26, 20.288], [1.42, 3.269, 20.183], [-0.811, 5.462, 20.31], [-0.478, 7.753, 21.63], [-2.503, 9.6, 21.313], [1.401, 5.564, 21.323], [-2.853, 5.054, 21.627], [-4.939, 6.891, 21.656], [-0.696, 3.168, 21.504], [-0.795, 5.527, 22.915], [-2.763, 7.534, 22.865], [1.492, 3.417, 22.776], [-1.234, 9.362, 23.512], [-2.932, 11.094, 23.258], [1.368, 7.096, 23.159], [-1.803, 3.468, 24.106], [-3.549, 5.731, 24.212], [0.531, 1.847, 24.464]]}, "structure_relaxed_in_r2scan": {"lattice_angstrom": [[3.038, 5.808, 0.0], [-6.077, 5.808, 0.0], [2.852, -2.257, 41.094]], "species": ["Ti", "Ti", "Ti", "Ni", "Ni", "Ni", "Ni", "Ni", "Ni", "Ti", "Ti", "Ti", "O", "Ti", "Ti", "Ti", "O", "O", "O", "O", "O", "O", "O", "O", "O", "O", "O", "Ga", "Ga", "Ga", "Ga", "Ga", "Ga", "O", "O", "O", "O", "O", "O", "Ga", "Ga", "Ga", "Ga", "Ga", "Ga", "O", "O", "O", "O", "O", "O", "O", "O", "O", "O", "O", "O", "Ga", "Ga", "Ga", "Ga", "Ga", "Ga", "O", "O", "O", "O", "O", "O", "Ga", "Ga", "Ga", "Ga", "Ga", "Ga", "O", "O", "O", "O", "O", "O", "O", "O", "O", "O", "O", "O", "Ga", "Ga", "Ga", "Ga", "Ga", "Ga", "O", "O", "O", "O", "O", "O", "Ga", "Ga", "Ga", "Ga", "Ga", "Ga", "O", "O", "O", "O", "O", "O", "O", "O", "O", "O", "O", "O", "Ga", "Ga", "Ga", "Ga", "Ga", "Ga", "O", "O", "O", "O", "O", "O", "Ga", "Ga", "Ga", "Ga", "Ga", "Ga", "O", "O", "O", "O", "O", "O", "O", "Ti", "O", "O", "O", "O", "Ti", "Ti", "Ti", "Ga", "O", "Ti", "Ti", "Ti", "Ti", "Ga", "Ga", "Ni", "Ni", "Ni", "Ni", "Ni", "Ni", "Ti", "Ti", "Ti", "Ti", "Ti", "Ti", "Ni", "Ni", "Ni", "Ni", "Ni", "Ni", "Ti", "Ti", "Ti", "Ti", "Ti", "Ti", "Ni", "Ni", "Ni", "Ni", "Ni", "Ni", "Ti", "Ti", "Ti"], "cartesian_positions_angstrom": [[-3.75, 9.566, -16.397], [-1.818, 7.374, -16.499], [0.184, 5.619, -15.593], [-1.392, 9.598, -15.435], [2.846, 5.857, -15.106], [0.533, 7.969, -15.336], [-4.273, 7.518, -15.559], [-2.789, 5.712, -14.957], [-0.106, 3.078, -14.868], [-1.474, 7.343, -13.434], [1.554, 4.378, -13.314], [-1.521, 4.399, -13.286], [-0.002, 5.794, -13.149], [1.489, 7.222, -13.252], [-4.529, 7.231, -13.237], [-4.538, 4.443, -13.233], [-3.0, 5.863, -12.954], [0.017, 0.03, -13.08], [-3.022, 2.959, -12.754], [0.012, 2.912, -12.786], [-3.026, 8.741, -12.791], [-1.498, 7.413, -11.048], [-1.494, 4.259, -11.015], [1.522, 4.27, -11.032], [-1.516, 1.593, -11.027], [-4.559, 7.422, -10.996], [-1.519, 10.07, -10.987], [-3.036, 2.921, -10.818], [-3.022, 8.725, -10.839], [0.007, 2.941, -10.814], [-1.512, 5.849, -10.055], [1.523, 5.832, -10.027], [-4.551, 5.842, -10.012], [0.0, 5.86, -9.001], [-3.021, 5.862, -9.0], [0.0, 0.056, -8.991], [-3.03, 2.907, -8.907], [-3.034, 8.716, -8.918], [0.003, 2.912, -8.905], [-1.516, 8.737, -7.861], [1.527, 2.929, -7.858], [-1.514, 2.932, -7.85], [0.002, 5.748, -7.049], [-3.032, 5.749, -7.048], [-3.036, 11.555, -7.043], [-4.552, 4.541, -6.996], [1.522, 4.539, -6.99], [-1.515, 4.54, -6.982], [-4.554, 7.151, -6.886], [-1.517, 7.153, -6.885], [1.521, 7.151, -6.883], [-3.037, 5.965, -5.052], [0.003, 0.157, -5.052], [0.002, 5.965, -5.052], [-3.038, 8.578, -4.931], [0.0, 2.77, -4.931], [0.0, 8.578, -4.931], [-1.519, 7.369, -4.864], [-4.557, 7.369, -4.864], [-1.519, 1.561, -4.864], [-3.038, 4.38, -4.054], [-3.038, 10.188, -4.054], [0.0, 4.38, -4.054], [-1.519, 4.423, -3.02], [-4.557, 4.423, -3.02], [1.519, 4.423, -3.02], [-1.519, 7.234, -2.931], [-4.557, 7.234, -2.931], [1.519, 7.234, -2.931], [0.0, 7.276, -1.897], [-3.038, 7.276, -1.897], [0.0, 1.469, -1.897], [-1.519, 4.288, -1.087], [-1.519, 10.096, -1.087], [1.519, 4.288, -1.087], [0.0, 3.079, -1.02], [-3.038, 3.079, -1.02], [-3.038, 8.886, -1.02], [0.0, 5.69, -0.913], [-3.038, 5.69, -0.913], [-3.038, 11.498, -0.913], [-1.519, 4.504, 0.913], [-4.557, 4.504, 0.913], [1.519, 4.504, 0.913], [-1.519, 7.116, 1.02], [-4.557, 7.116, 1.02], [1.519, 7.116, 1.02], [0.0, 5.907, 1.087], [-3.038, 5.907, 1.087], [0.0, 0.099, 1.087], [-1.519, 2.918, 1.897], [-1.519, 8.726, 1.897], [1.519, 2.918, 1.897], [0.0, 2.961, 2.931], [-3.038, 2.961, 2.931], [-3.038, 8.769, 2.931], [0.0, 5.772, 3.02], [-3.038, 5.772, 3.02], [-3.038, 11.58, 3.02], [1.519, 5.814, 4.054], [-1.519, 5.814, 4.054], [-4.557, 5.814, 4.054], [0.0, 2.826, 4.864], [0.0, 8.634, 4.864], [-3.038, 8.634, 4.864], [-4.557, 7.424, 4.931], [-1.519, 1.616, 4.931], [-1.519, 7.424, 4.931], [1.52, 4.228, 5.045], [-1.522, 4.228, 5.047], [-1.513, 10.034, 5.042], [0.007, 3.045, 6.874], [-3.036, 8.841, 6.874], [-3.041, 3.033, 6.895], [-3.038, 11.461, 6.964], [0.005, 5.657, 6.98], [-3.034, 5.639, 6.998], [-4.566, 4.44, 7.039], [-1.506, 4.442, 7.048], [1.522, 4.446, 7.062], [0.002, 1.453, 7.848], [-3.022, 7.257, 7.863], [-0.003, 7.252, 7.888], [-4.55, 7.279, 8.88], [1.533, 7.268, 8.893], [-1.526, 7.267, 8.943], [-1.567, 10.111, 8.977], [-1.477, 4.353, 8.993], [1.533, 4.327, 9.016], [-3.042, 4.305, 9.933], [-3.044, 10.164, 10.074], [0.019, 4.352, 10.084], [-4.574, 7.286, 10.804], [-1.508, 1.529, 10.845], [-1.466, 7.32, 10.894], [-3.141, 5.9, 10.895], [0.012, 8.555, 10.906], [0.024, 2.713, 10.934], [0.028, 0.157, 11.028], [0.11, 5.962, 11.006], [-3.068, 8.568, 11.087], [-1.581, 6.868, 12.747], [-2.92, 5.409, 12.875], [1.612, 4.514, 12.976], [-1.711, 10.108, 13.09], [-1.503, 1.415, 13.045], [-4.431, 7.134, 13.061], [0.036, 0.086, 13.22], [0.031, 5.772, 13.236], [-3.355, 8.876, 13.299], [-1.34, 3.514, 13.45], [-3.145, 5.61, 14.721], [-1.178, 9.703, 15.053], [-1.893, 1.794, 15.291], [-4.273, 6.989, 15.325], [-1.558, 5.098, 15.636], [2.686, 5.391, 15.73], [0.506, 3.386, 15.749], [-3.176, 8.92, 16.374], [-1.202, 7.39, 16.537], [0.541, 5.617, 16.717], [-2.58, 3.39, 17.154], [-0.548, 1.535, 17.235], [-4.558, 5.197, 17.247], [-2.344, 5.73, 18.312], [-4.392, 7.575, 18.262], [-0.375, 3.775, 18.392], [-1.663, 8.886, 18.472], [2.415, 5.041, 18.497], [0.394, 7.071, 18.654], [-2.527, 3.559, 19.731], [-4.483, 5.437, 19.715], [-0.4, 1.494, 19.7], [-2.717, 7.29, 20.225], [1.43, 3.315, 20.153], [-0.797, 5.459, 20.298], [-0.467, 7.743, 21.579], [-2.497, 9.612, 21.305], [1.432, 5.619, 21.289], [-2.831, 5.114, 21.594], [-4.931, 6.951, 21.633], [-0.683, 3.214, 21.462], [-0.721, 5.53, 22.873], [-2.793, 7.531, 22.858], [1.493, 3.489, 22.753], [-1.168, 9.337, 23.443], [-2.885, 11.122, 23.259], [1.4, 7.114, 23.14], [-1.764, 3.462, 24.062], [-3.584, 5.698, 24.229], [0.6, 1.934, 24.442]]}}, {"contact_face": "(011)", "contact_strains_percent": [4.0, -5.0], "area_angstrom2": 52.9, "formula": "Ga53Ni24O83Ti31", "electron_barrier_eV": 0.0, "hole_barrier_eV": 4.18, "interface_energy_J_per_m2": -2.4, "rough_electron_barriers_at_the_semiconductors_upper_and_lower_faces_from_the_field_in_its_middle_eV": [0.15, -0.14], "k_mesh": [4, 4, 1], "largest_force_eV_per_angstrom": 0.073, "relaxation_settled": true, "thickest_mixed_layer_angstrom": 4.2, "contact_atoms": 55, "contact_atoms_over_3.6_angstrom_from_the_semiconductors": 16, "structure_from_the_learned_potential": {"lattice_angstrom": [[-3.038, 5.808, 0.0], [-6.077, -5.808, 0.0], [1.708, -2.685, 41.291]], "species": ["Ti", "Ti", "Ti", "Ni", "Ni", "Ni", "Ni", "Ni", "O", "Ga", "Ni", "Ti", "Ti", "Ti", "Ti", "Ti", "Ti", "O", "O", "O", "O", "Ga", "O", "O", "O", "O", "O", "O", "Ga", "Ga", "Ga", "Ga", "Ga", "O", "O", "O", "O", "O", "O", "Ga", "Ga", "Ga", "Ga", "Ga", "Ga", "O", "O", "O", "O", "O", "O", "O", "O", "O", "O", "O", "O", "Ga", "Ga", "Ga", "Ga", "Ga", "Ga", "O", "O", "O", "O", "O", "O", "Ga", "Ga", "Ga", "Ga", "Ga", "Ga", "O", "O", "O", "O", "O", "O", "O", "O", "O", "O", "O", "O", "Ga", "Ga", "Ga", "Ga", "Ga", "Ga", "O", "O", "O", "O", "O", "O", "Ga", "Ga", "Ga", "Ga", "Ga", "Ga", "O", "O", "O", "O", "O", "O", "O", "O", "O", "O", "O", "O", "Ga", "Ga", "Ga", "Ga", "Ga", "Ga", "O", "O", "O", "O", "O", "O", "Ga", "Ga", "Ga", "Ga", "Ga", "Ga", "O", "O", "O", "O", "O", "O", "O", "O", "Ti", "O", "O", "Ti", "O", "Ti", "O", "Ti", "Ti", "Ti", "Ti", "Ga", "Ga", "Ni", "Ni", "Ga", "Ni", "Ni", "Ga", "Ni", "Ni", "Ti", "Ti", "Ti", "Ti", "Ti", "Ti", "Ni", "Ni", "Ni", "Ni", "Ni", "Ni", "Ti", "Ti", "Ti", "Ti", "Ti", "Ti", "Ni", "Ni", "Ni", "Ni", "Ni", "Ni", "Ti", "Ti", "Ti"], "cartesian_positions_angstrom": [[-2.278, 0.048, -17.064], [-4.58, -1.517, -16.443], [-6.426, -3.708, -16.506], [-7.051, 2.102, -15.447], [-2.227, -2.023, -15.481], [-3.498, 5.455, -15.425], [-7.232, -1.806, -15.462], [-5.768, 0.005, -14.839], [-5.824, -4.448, -14.79], [-3.152, 0.153, -14.625], [-3.074, 2.78, -14.605], [-1.213, 1.468, -13.388], [-4.79, 1.604, -13.228], [-4.6, -1.532, -13.232], [-7.603, 1.403, -13.14], [-1.463, -1.388, -13.14], [-7.572, -1.39, -13.114], [-6.078, 0.001, -12.86], [-9.033, -0.075, -12.752], [-3.102, -2.823, -12.701], [-6.039, -2.874, -12.76], [-3.022, 2.882, -11.046], [-1.489, 1.574, -11.12], [-4.569, 1.588, -11.086], [-1.576, -1.524, -11.037], [-4.564, -1.541, -11.016], [-4.551, -4.194, -10.982], [-7.535, -1.579, -10.98], [-3.057, -2.845, -10.746], [-6.072, -2.902, -10.76], [-1.516, 0.05, -10.043], [-4.56, 0.043, -10.036], [-7.594, 0.014, -10.004], [-3.041, 2.897, -9.056], [-3.036, 0.06, -9.034], [-6.086, -5.742, -9.024], [-6.065, 0.068, -9.011], [-3.042, -2.907, -8.89], [-6.066, -2.915, -8.894], [-1.563, 2.924, -7.904], [-4.51, 2.922, -7.895], [-4.556, -2.881, -7.806], [-3.03, -0.051, -7.047], [-3.045, 5.753, -7.042], [-6.076, -0.056, -7.04], [-7.607, -1.265, -7.061], [-1.508, -1.27, -7.048], [-4.553, -1.253, -7.012], [-1.531, 1.35, -6.925], [-4.54, 1.35, -6.92], [-7.595, 1.33, -6.9], [-6.083, -5.659, -5.084], [-6.076, 0.148, -5.084], [-3.031, 0.148, -5.084], [-6.076, -3.038, -4.931], [-6.076, 2.77, -4.931], [-3.038, 2.77, -4.931], [-4.557, -4.247, -4.864], [-4.557, 1.561, -4.864], [-1.519, 1.561, -4.864], [-3.038, 4.38, -4.054], [-6.076, -1.428, -4.054], [-3.038, -1.428, -4.054], [-7.596, -1.385, -3.02], [-4.557, -1.385, -3.02], [-1.519, -1.385, -3.02], [-7.596, 1.426, -2.931], [-4.557, 1.426, -2.931], [-1.519, 1.426, -2.931], [-6.076, 1.469, -1.897], [-3.038, 1.469, -1.897], [-6.076, -4.339, -1.897], [-7.596, -1.52, -1.087], [-4.557, -1.52, -1.087], [-4.557, 4.288, -1.087], [-6.076, -2.729, -1.02], [-3.038, -2.729, -1.02], [-3.038, 3.079, -1.02], [-6.076, -0.118, -0.913], [-3.038, -0.118, -0.913], [-3.038, 5.69, -0.913], [-7.596, -1.303, 0.913], [-4.557, -1.303, 0.913], [-1.519, -1.303, 0.913], [-7.596, 1.308, 1.02], [-4.557, 1.308, 1.02], [-1.519, 1.308, 1.02], [-6.076, 0.099, 1.087], [-3.038, 0.099, 1.087], [-6.076, -5.709, 1.087], [-7.596, -2.89, 1.897], [-4.557, -2.89, 1.897], [-4.557, 2.918, 1.897], [-6.076, -2.847, 2.931], [-3.038, -2.847, 2.931], [-3.038, 2.961, 2.931], [-6.076, -0.036, 3.02], [-3.038, -0.036, 3.02], [-3.038, 5.772, 3.02], [-4.557, 0.006, 4.054], [-1.519, 0.006, 4.054], [-7.596, 0.006, 4.054], [-6.076, -2.982, 4.864], [-6.076, 2.826, 4.864], [-3.038, 2.826, 4.864], [-4.557, -4.192, 4.931], [-4.557, 1.616, 4.931], [-1.519, 1.616, 4.931], [-4.565, -1.57, 5.078], [-4.554, 4.235, 5.08], [-7.591, -1.572, 5.076], [-3.045, -2.758, 6.903], [-3.03, 3.051, 6.905], [-6.073, -2.772, 6.925], [-3.03, -0.158, 7.011], [-3.034, 5.666, 7.016], [-6.086, -0.169, 7.045], [-4.553, -1.363, 7.034], [-7.606, -1.367, 7.037], [-1.511, -1.355, 7.049], [-6.111, 1.466, 7.844], [-3.013, 1.461, 7.844], [-6.072, -4.35, 7.896], [-4.564, 1.498, 8.847], [-1.517, 1.435, 8.959], [-4.56, -4.321, 8.983], [-4.527, -1.497, 9.004], [-7.626, -1.46, 9.009], [-4.551, 4.362, 9.038], [-6.073, -1.38, 9.949], [-3.029, -1.452, 10.043], [-3.04, 4.316, 10.076], [-4.579, 1.511, 10.718], [-1.558, 1.499, 10.871], [-7.54, 1.333, 10.896], [-6.004, 0.182, 10.942], [-3.082, 2.699, 10.966], [-6.157, -2.978, 10.967], [-3.11, 0.152, 11.037], [-6.015, 2.806, 11.105], [-6.026, -5.759, 11.168], [-4.566, -4.086, 12.81], [-1.419, 1.328, 12.902], [-5.949, -2.68, 12.935], [-1.744, -1.352, 13.0], [-4.546, -1.385, 13.177], [-3.233, 0.138, 13.119], [-4.592, 1.585, 13.306], [-6.04, 2.926, 13.313], [-7.711, -1.75, 13.382], [-3.181, 5.335, 13.354], [-1.635, 2.393, 14.631], [-5.052, -1.248, 15.261], [-4.349, 1.54, 15.302], [-4.978, -3.851, 15.417], [-2.451, -0.522, 15.461], [-0.437, 0.363, 16.012], [-2.988, -2.63, 16.176], [-7.668, -0.98, 16.287], [-3.558, 3.552, 16.425], [-6.276, 0.843, 16.647], [-2.317, 1.43, 17.198], [-6.517, -2.889, 17.121], [-4.12, -0.333, 17.237], [-2.02, -1.119, 18.19], [-5.918, -5.102, 18.424], [-4.29, -2.817, 18.23], [-6.222, -0.574, 18.628], [-4.641, 1.794, 18.463], [-2.441, 3.59, 18.717], [-6.369, -2.856, 19.654], [-4.061, -0.573, 19.699], [-2.226, 1.136, 19.673], [-7.434, 1.373, 20.173], [-5.556, 3.248, 20.214], [-3.668, 5.026, 20.28], [-7.453, -0.943, 21.305], [-5.354, 0.897, 21.308], [-3.302, 2.696, 21.36], [-4.719, -2.228, 21.438], [-2.587, -0.486, 21.761], [-6.588, -4.337, 21.522], [-7.525, 1.177, 22.816], [-5.622, 2.975, 22.789], [-3.349, 5.045, 22.771], [-5.702, -0.595, 23.288], [-3.85, 1.008, 23.285], [-1.445, 3.278, 23.156], [-5.405, -2.764, 24.274], [-3.186, -1.109, 24.756], [-1.399, 0.95, 24.273]]}, "structure_relaxed_in_r2scan": {"lattice_angstrom": [[-3.038, 5.808, 0.0], [-6.077, -5.808, 0.0], [1.686, -2.67, 41.227]], "species": ["Ti", "Ti", "Ti", "Ni", "Ni", "Ni", "Ni", "Ni", "O", "Ga", "Ni", "Ti", "Ti", "Ti", "Ti", "Ti", "Ti", "O", "O", "O", "O", "Ga", "O", "O", "O", "O", "O", "O", "Ga", "Ga", "Ga", "Ga", "Ga", "O", "O", "O", "O", "O", "O", "Ga", "Ga", "Ga", "Ga", "Ga", "Ga", "O", "O", "O", "O", "O", "O", "O", "O", "O", "O", "O", "O", "Ga", "Ga", "Ga", "Ga", "Ga", "Ga", "O", "O", "O", "O", "O", "O", "Ga", "Ga", "Ga", "Ga", "Ga", "Ga", "O", "O", "O", "O", "O", "O", "O", "O", "O", "O", "O", "O", "Ga", "Ga", "Ga", "Ga", "Ga", "Ga", "O", "O", "O", "O", "O", "O", "Ga", "Ga", "Ga", "Ga", "Ga", "Ga", "O", "O", "O", "O", "O", "O", "O", "O", "O", "O", "O", "O", "Ga", "Ga", "Ga", "Ga", "Ga", "Ga", "O", "O", "O", "O", "O", "O", "Ga", "Ga", "Ga", "Ga", "Ga", "Ga", "O", "O", "O", "O", "O", "O", "O", "O", "Ti", "O", "O", "Ti", "O", "Ti", "O", "Ti", "Ti", "Ti", "Ti", "Ga", "Ga", "Ni", "Ni", "Ga", "Ni", "Ni", "Ga", "Ni", "Ni", "Ti", "Ti", "Ti", "Ti", "Ti", "Ti", "Ni", "Ni", "Ni", "Ni", "Ni", "Ni", "Ti", "Ti", "Ti", "Ti", "Ti", "Ti", "Ni", "Ni", "Ni", "Ni", "Ni", "Ni", "Ti", "Ti", "Ti"], "cartesian_positions_angstrom": [[-2.259, 0.083, -17.043], [-4.51, -1.507, -16.388], [-6.335, -3.73, -16.475], [-6.997, 2.086, -15.364], [-2.169, -2.041, -15.44], [-3.45, 5.452, -15.437], [-7.165, -1.842, -15.441], [-5.782, -0.025, -14.801], [-5.786, -4.471, -14.756], [-3.172, 0.166, -14.622], [-3.015, 2.749, -14.564], [-1.177, 1.419, -13.413], [-4.846, 1.643, -13.252], [-4.633, -1.542, -13.239], [-7.589, 1.394, -13.087], [-1.493, -1.355, -13.133], [-7.588, -1.372, -13.118], [-6.068, -0.02, -12.818], [-9.019, -0.076, -12.686], [-3.126, -2.802, -12.658], [-6.052, -2.882, -12.731], [-3.029, 2.887, -11.11], [-1.501, 1.586, -11.086], [-4.586, 1.61, -11.061], [-1.593, -1.516, -10.99], [-4.577, -1.542, -10.964], [-4.542, -4.194, -10.946], [-7.532, -1.581, -10.946], [-3.053, -2.823, -10.726], [-6.078, -2.896, -10.754], [-1.525, 0.062, -10.031], [-4.571, 0.058, -10.035], [-7.601, 0.01, -9.995], [-3.043, 2.897, -9.016], [-3.05, 0.062, -8.998], [-6.091, -5.74, -8.987], [-6.073, 0.068, -8.974], [-3.044, -2.898, -8.851], [-6.07, -2.915, -8.863], [-1.568, 2.926, -7.901], [-4.509, 2.929, -7.888], [-4.561, -2.876, -7.802], [-3.036, -0.056, -7.049], [-3.047, 5.747, -7.043], [-6.079, -0.064, -7.039], [-7.609, -1.275, -7.005], [-1.514, -1.273, -6.995], [-4.558, -1.26, -6.957], [-1.532, 1.35, -6.888], [-4.546, 1.351, -6.881], [-7.598, 1.334, -6.863], [-6.082, -5.65, -5.047], [-6.079, 0.157, -5.047], [-3.035, 0.158, -5.046], [-6.076, -3.038, -4.931], [-6.076, 2.77, -4.931], [-3.038, 2.77, -4.931], [-4.557, -4.247, -4.864], [-4.557, 1.561, -4.864], [-1.519, 1.561, -4.864], [-3.038, 4.38, -4.054], [-6.076, -1.428, -4.054], [-3.038, -1.428, -4.054], [-7.596, -1.385, -3.02], [-4.557, -1.385, -3.02], [-1.519, -1.385, -3.02], [-7.596, 1.426, -2.931], [-4.557, 1.426, -2.931], [-1.519, 1.426, -2.931], [-6.076, 1.469, -1.897], [-3.038, 1.469, -1.897], [-6.076, -4.339, -1.897], [-7.596, -1.52, -1.087], [-4.557, -1.52, -1.087], [-4.557, 4.288, -1.087], [-6.076, -2.729, -1.02], [-3.038, -2.729, -1.02], [-3.038, 3.079, -1.02], [-6.076, -0.118, -0.913], [-3.038, -0.118, -0.913], [-3.038, 5.69, -0.913], [-7.596, -1.303, 0.913], [-4.557, -1.303, 0.913], [-1.519, -1.303, 0.913], [-7.596, 1.308, 1.02], [-4.557, 1.308, 1.02], [-1.519, 1.308, 1.02], [-6.076, 0.099, 1.087], [-3.038, 0.099, 1.087], [-6.076, -5.709, 1.087], [-7.596, -2.89, 1.897], [-4.557, -2.89, 1.897], [-4.557, 2.918, 1.897], [-6.076, -2.847, 2.931], [-3.038, -2.847, 2.931], [-3.038, 2.961, 2.931], [-6.076, -0.036, 3.02], [-3.038, -0.036, 3.02], [-3.038, 5.772, 3.02], [-4.557, 0.006, 4.054], [-1.519, 0.006, 4.054], [-7.596, 0.006, 4.054], [-6.076, -2.982, 4.864], [-6.076, 2.826, 4.864], [-3.038, 2.826, 4.864], [-4.557, -4.192, 4.931], [-4.557, 1.616, 4.931], [-1.519, 1.616, 4.931], [-4.563, -1.58, 5.04], [-4.556, 4.227, 5.042], [-7.594, -1.581, 5.038], [-3.048, -2.762, 6.867], [-3.033, 3.048, 6.873], [-6.078, -2.773, 6.883], [-3.032, -0.145, 6.958], [-3.041, 5.669, 6.966], [-6.086, -0.157, 6.979], [-4.552, -1.355, 7.037], [-7.606, -1.36, 7.037], [-1.518, -1.352, 7.055], [-6.11, 1.459, 7.85], [-3.02, 1.457, 7.855], [-6.077, -4.354, 7.888], [-4.568, 1.497, 8.834], [-1.517, 1.435, 8.929], [-4.566, -4.324, 8.94], [-4.524, -1.484, 8.97], [-7.621, -1.461, 8.967], [-4.562, 4.368, 9.003], [-6.073, -1.394, 9.944], [-3.034, -1.451, 10.049], [-3.04, 4.325, 10.051], [-4.581, 1.509, 10.747], [-1.551, 1.481, 10.884], [-7.552, 1.354, 10.904], [-6.021, 0.189, 10.872], [-3.071, 2.699, 10.893], [-6.139, -2.985, 10.924], [-3.125, 0.16, 10.992], [-6.028, 2.792, 11.044], [-6.039, -5.743, 11.092], [-4.588, -4.092, 12.786], [-1.418, 1.325, 12.852], [-6.011, -2.688, 12.957], [-1.785, -1.342, 12.953], [-4.595, -1.374, 13.151], [-3.26, 0.133, 13.145], [-4.624, 1.58, 13.224], [-6.056, 2.903, 13.346], [-7.758, -1.781, 13.324], [-3.209, 5.289, 13.386], [-1.672, 2.357, 14.611], [-4.974, -1.237, 15.22], [-4.36, 1.548, 15.244], [-4.939, -3.836, 15.422], [-2.453, -0.516, 15.473], [-0.431, 0.373, 15.88], [-2.981, -2.616, 16.218], [-7.644, -0.963, 16.231], [-3.558, 3.587, 16.44], [-6.249, 0.85, 16.642], [-2.319, 1.429, 17.163], [-6.522, -2.892, 17.071], [-4.141, -0.347, 17.241], [-2.036, -1.094, 18.219], [-5.872, -5.118, 18.301], [-4.291, -2.846, 18.256], [-6.22, -0.559, 18.606], [-4.619, 1.793, 18.44], [-2.428, 3.641, 18.661], [-6.386, -2.899, 19.6], [-4.049, -0.572, 19.706], [-2.234, 1.155, 19.643], [-7.516, 1.306, 20.2], [-5.525, 3.254, 20.191], [-3.618, 5.094, 20.25], [-7.408, -0.984, 21.265], [-5.364, 0.923, 21.322], [-3.295, 2.711, 21.302], [-4.719, -2.243, 21.372], [-2.547, -0.551, 21.777], [-6.632, -4.306, 21.518], [-7.519, 1.152, 22.812], [-5.672, 2.944, 22.732], [-3.278, 5.087, 22.724], [-5.619, -0.588, 23.275], [-3.759, 1.05, 23.25], [-1.428, 3.269, 23.16], [-5.363, -2.763, 24.208], [-3.16, -1.118, 24.791], [-1.356, 0.935, 24.273]]}}], "notes_on_the_results": {"notes": ["in cells 1, 2 and 3 one or more of the contact's atoms have at least four O neighbours, as in their oxide, which the mixed layer's thickness can miss; the barrier is that of this reacted interface", "in cells 1 and 2 the two interfaces together hold much more O than the semiconductor's formula gives, as the search could add and remove atoms; a real contact with less O to draw on could have another barrier", "at electron barriers under 0.31 eV the Fermi level is inside r²SCAN's own conduction band, whose electrons may hold the barrier up", "in all of its cells the two crystals have mixed, so the interface isn't abrupt: the barrier there is that of the mixed layer found, and not of the contact's own crystal and face, and the interface energy includes the heat of that reaction, as far as this thin cell and short search let it go", "the search could add or remove atoms at the chemical potentials given, as if from a reservoir, and the interface energy includes what that gained; had the two crystals been their only source, with pure elements left over, the same cells would give −1.12 J/m², or less if those elements reacted in turn", "the valence edge is the highest level on the k-mesh, without spin–orbit coupling, so the gap and the hole barrier may be a little over this method's converged values"]}, "run_times": ["structure search with the learned potential PET-MAD, 7 runs (191 to 262 atoms): 1,063 to 1,745 s each on 16 vCPUs (AMD EPYC).", "r²SCAN relaxation, 3 runs (191 atoms): 224 to 713 s each on 16 vCPUs (AMD EPYC, Intel Xeon).", "r²SCAN single point (191 atoms): 1,111 s on 16 vCPUs (AMD EPYC).", "r²SCAN single point, 2 runs (191 atoms): 255 to 330 s each on 16 vCPUs (AMD EPYC, Intel Xeon)."]}